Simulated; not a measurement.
{"formula": "KNb(PO4)2", "space_group": "C2/c", "property": "refractive index and optical absorption", "method": {"name": "r²SCAN by independent particles, moved to HSE06's gap, without excitons, local fields, phonons or spin–orbit coupling", "program": "dft", "known_error": "In our tests on 54 crystals with direct gaps over 1.2 eV, it missed the refractive index measured below the gap by 3% on average, while Abbe numbers were about a quarter too high, and absorption near the edge was often only half the measured."}, "notes": ["The onsets share the error of HSE06's gap. In our tests on 35 oxides of early transition metals to which it gave over 4 eV, HSE06's gap was always wider than the measured one, mostly an edge of absorption, by 1.0 eV on average.", "Coordinates of k are in the reciprocal axes of the conventional cell.", "The remaining notes are on the crystal's structure and ground state.", "In a wide-gap oxide of Ti, V, Nb, Ta, Mo or W, the gap in r²SCAN is typically 0 to 15% below the measured edge of absorption, by our tests."], "caution": "The crystal's structure or ground state is in some doubt; see the notes after the results.", "values": {"refractive_index_at_long_wavelengths": 1.79, "electronic_permittivity": 3.19, "refractive_index_at_589_nm": 1.83, "refractive_index_at_589_nm_by_polarisation": {"at 5° from c": 1.8, "along b": 1.84, "nearly perpendicular to the bc plane": 1.85}, "birefringence_at_long_wavelengths": 0.044, "birefringence_at_589_nm": 0.054, "abbe_number": 22, "onset_of_direct_absorption_at_1_per_μm_eV": 4.38, "onset_above_band_gap_eV": 0.05, "onset_of_direct_absorption_at_10_per_μm_eV": 4.52, "direct_absorption_at_589_nm_per_μm": 0, "efficiency_of_an_ideal_solar_cell_0.5_μm_thick_by_direct_absorption_percent": 0.0}, "structure": {"cell": {"a": 8.884, "b": 9.235, "c": 9.027, "beta": 112.51}, "sites": [["K", "4e", 0, 0.2411, 0.25], ["Nb", "4e", 0, 0.656, 0.25], ["P", "8f", 0.2397, 0.4341, 0.1294], ["O", "8f", 0.1032, 0.355, 0.9873], ["O", "8f", 0.1483, 0.4957, 0.7292], ["O", "8f", 0.1602, 0.1929, 0.7617], ["O", "8f", 0.165, 0.0375, 0.4227]], "relaxed_in": "r²SCAN", "starting_structure": "a calculated one from the Materials Cloud three-dimensional crystals database, as copied in the data set Massive Atomic Diversity"}, "ground_state": {"method": "r²SCAN", "program": "dft", "energy_above_hull_meV_per_atom": 41, "magnetic_order": "none"}, "notes_on_the_results": {"notes": ["Every transition is moved up by 1.06 eV, which makes the least direct gap 4.37 eV, as in HSE06. The band gap in HSE06 is 4.33 eV, and without phonons nothing is absorbed between the two.", "The transition across r²SCAN's least direct gap, at the zone-boundary point k = (0, 1, 0), is weak: its Kane energy 2|p|²/m is 0.33 eV, as a mean over polarisations. That is summed over the 2 transitions within about 0.03 eV of the lowest. The first transition at that point whose mean Kane energy is 1 eV or more lies 0.85 eV higher.", "Some polarisation reaches 1 per μm at 4.37 eV, and at 4.49 eV all of them do, a spread of 0.12 eV. The first polarisation lies at 40° from c and the last along b, 90° apart.", "Up to 11 eV, the mean ε₂, smoothed by 0.1 eV, has peaks of 4.1 at 5.0 eV, 2.3 at 7.1 eV and 2.3 at 10.3 eV.", "The remaining notes are on the crystal's structure and ground state.", "The crystal lies 41 meV per atom above another structure of this formula, one from OQMD in space group C2/m.", "Another structure of this formula, a measured one (COD 1530297) in space group P2_1/c, lies 33 meV per atom below the crystal."]}, "run_times": {"this_property": ["HSE06 single point with band energies (24 atoms, 18 k-points, bands at 6 k-points): 30 s on 16 vCPUs (AMD EPYC).", "r²SCAN single point with independent-particle optics, 2 runs (24 atoms, 48 k-points): 25 s (1 k-point for the optics, 49 empty bands) and 6.4 min (83 empty bands, k·p interpolation between the k-points) on 4 vCPUs (AMD EPYC).", "Together these used 35 vCPU-minutes."]}}